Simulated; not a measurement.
{"what": "The passage of one Hf atom through monolayer 1T-SnS₂ with two S vacancies, one in each face and as close as they can be.", "series": ["Metals through monolayer 1T-SnS₂ with two S vacancies, one in each face and as close as they can be (the metal changes)", "Hf through openings in monolayer 1T-SnS₂ (the opening changes)", "Hf through sheets with two chalcogen vacancies, one in each face and as close as they can be (the sheet changes)"], "method": "Plane-wave PAW DFT in our DFT code, with a smooth cutoff about 330 eV, Gaussian smearing of 0.01 eV, a dipole correction and a search for lower electronic states at each minimum and top. Structures, and every value that names no other method, are from r²SCAN+rVV10 on Γ alone, at its own lattice constant. The values of HSE06+rVV10, rev-vdW-DF2, RPBE are single points at those structures, and not their own minima or saddles. HSE06's rVV10 has our DFT code's own fitted damping. RPBE has no dispersion. Each value under energies includes the change that r²SCAN+rVV10 gave on a Γ-centred 3×3 k-mesh. The periodic cell is neutral, with one guest, and the sheet free-standing, with no substrate, metal film or field. Energies are static, with no zero-point or thermal terms, and with collinear spin and no spin–orbit coupling.", "search": "The learned potential PET-MAD-S 1.6 proposed the structures: it dropped the atom on up to ten spots of each face (or of one, where they're alike) and put it at 16 random places in the sheet, all within 3.4 Å of the defect's middle, and relaxed 12 ways through, of which 1 had its minima relaxed in DFT. The minima and tops given here were then relaxed in r²SCAN+rVV10, with every atom free and the cell fixed, the tops by a climbing elastic band. The atom was also dropped into the widest channel, and straight over the potential's best landing, in r²SCAN+rVV10 itself. The path is the lowest over all those hops, which may be joined through copies by symmetry. Hops that looked far lower than the highest weren't climbed. No path was tried on which the atom stays behind in place of one of the sheet's, so a lower route may exist.", "lab_check": "The barriers are unchecked, as we found no measured one for a metal's passage through a known opening. Against related measurements, mostly on supported sheets or bulk crystals, r²SCAN+rVV10 missed two of our marks. Taking a top under the free atom's energy plus 0.3 eV as passable, it gave 4 of 5 reported outcomes (3 of them inferred with DFT's help), but not the only one that was blocked, Au at bilayer silica. For K on graphene it gave a binding 46% (0.46 eV) stronger, and a height just over 7% lower, than those on graphite, against marks of 25% and 7%. It met our marks on 6 bond lengths in graphene's holes (1.2% off on average; 4 are EXAFS fits of N-doped carbon powders) and on adatoms' sites and magnetism (5 of 6 right, but not Co's site).", "known_errors": "The search can miss a lower path or minimum. A second one, with other random starts and twice the effort, moved 5 of 58 random cases' barriers by over 0.1 eV: one down by 0.4 eV (53%), and four up by 8 to 14%. Another learned potential led DFT to a barrier over 0.1 eV lower in 2 of 27 (by 4 to 5%), and to such a deeper minimum in 1 of 28 (by 7% of its binding). Cells about twice as large moved 10 barriers by 0.05 eV on average (1.5% of their mean, but 45% of the smallest), and their binding energies by up to 7%, though the cases that depend most on the k-mesh weren't among them. In 4 cases VASP, on the same structures, differed by up to 0.02 eV in the barrier (at most 8%) and up to 0.13 eV in the binding energy (29% of that one).", "definitions": "A minimum counts if the guest has pulled none of the sheet's atoms from its place and lies within 4.2 Å of the defect's axis, or else only where no other was found. A landing is the lowest such one that an atom dropped from that side relaxed into, which can lie within the sheet, or at which the proposed paths stopped at over 2.0 Å from the middle on that side, if the way from there has the same top. A barrier is the path's top over that landing, so it leaves out the energy to get away again afterwards. The binding energy is the free atom's and the empty sheet's, less that of the deepest minimum that counts, which needn't lie on the path. A height is over the sheet's middle plane, as that lies about the atom. The solid metal is hcp Hf. An atom is out of its place if it has lost over half of its bonds or, except at a landing, if the guest has taken its site. Such exchanges weren't searched for, and can lie much deeper.", "empty_sheet": {"cell": "Sn16S30", "unstrained_lattice_constant_A": 3.655, "faces_are_alike": true, "widest_straight_channel_radius_to_the_nuclei_A": 2.09, "cell_moment_muB": {"r²SCAN+rVV10": 0.0, "HSE06+rVV10": 0.0, "rev-vdW-DF2": 0.0, "RPBE": 0.0}, "highest_filled_and_lowest_empty_level_from_the_upper_vacuum_eV": {"r²SCAN+rVV10": [-6.17, -5.03], "HSE06+rVV10": [-6.42, -4.85]}, "about": "This is the lowest form that was found from starts near the plain cut. One whose atoms have hopped to other sites could be lower.", "largest_move_as_the_opening_relaxed_A": 0.64}, "free_atom_moment_muB": {"r²SCAN+rVV10": 2.0, "HSE06+rVV10": 2.0, "rev-vdW-DF2": 2.0, "RPBE": 2.0}, "outcome": "A trap lies on the path, out of which the atom has to climb about 3.7 eV in r²SCAN+rVV10, more than the barrier from above.", "energies": {"barrier_from_above_eV": {"r²SCAN+rVV10": 1.74, "HSE06+rVV10": 1.98, "rev-vdW-DF2": 1.4, "RPBE": 1.3}, "binding_energy_eV": {"r²SCAN+rVV10": 7.88, "HSE06+rVV10": 7.94, "rev-vdW-DF2": 7.53, "RPBE": 6.73}, "top_over_the_free_atom_eV": {"r²SCAN+rVV10": -6.15, "HSE06+rVV10": -5.96, "rev-vdW-DF2": -6.13, "RPBE": -5.43}, "deepest_minimum_over_the_solid_metal_eV": {"r²SCAN+rVV10": -1.19}, "top_over_the_solid_metal_eV": {"r²SCAN+rVV10": 0.54}, "deepest_minimum_over_an_adatom_on_the_perfect_sheet_eV": {"r²SCAN+rVV10": -1.28, "HSE06+rVV10": -1.59, "rev-vdW-DF2": -0.66, "RPBE": -0.74}, "top_over_an_adatom_on_the_perfect_sheet_eV": {"r²SCAN+rVV10": 0.46, "HSE06+rVV10": 0.39, "rev-vdW-DF2": 0.73, "RPBE": 0.56}}, "agreement": {"barrier_from_above": "The 4 functionals span 0.68 eV (39% of r²SCAN+rVV10's value), and agree on the sign.", "binding_energy": "The 4 functionals span 1.21 eV (15% of r²SCAN+rVV10's value), and agree on the sign.", "top_over_the_free_atom": "The 4 functionals span 0.72 eV (12% of r²SCAN+rVV10's value), and agree on the sign."}, "landing_from_above": {"height_A": 1.43, "nearest_neighbours_A": {"S": [2.37, 2.37], "Sn": [2.8, 2.89, 2.89]}, "guest_hirshfeld_moment_muB": 0.0, "guest_bader_charge_e": 1.73, "sheet_bonds_opened": ["S–Sn from 2.74 to 3.31 Å", "S–Sn from 2.44 to 3.08 Å", "S–Sn from 2.51 to 3.07 Å"], "sheet_bonds_made": ["S–Sn from 2.97 to 2.45 Å"], "largest_move_of_a_sheet_atom_A": 1.07, "cell_moment_muB": {"r²SCAN+rVV10": 0.0, "HSE06+rVV10": 0.0, "rev-vdW-DF2": 0.0, "RPBE": 0.0}, "highest_filled_and_lowest_empty_level_from_the_upper_vacuum_eV": {"r²SCAN+rVV10": [-6.07, -4.86], "HSE06+rVV10": [-6.31, -4.7]}}, "top_of_the_path": {"height_A": -1.1, "nearest_neighbours_A": {"S": [2.33, 2.63, 2.99], "Sn": [2.94, 2.98, 3.06]}, "guest_hirshfeld_moment_muB": 0.0, "guest_bader_charge_e": 1.64, "sheet_bonds_opened": ["S–Sn from 2.63 to 3.83 Å", "S–Sn from 2.44 to 3.00 Å"], "largest_move_of_a_sheet_atom_A": 1.23, "cell_moment_muB": {"r²SCAN+rVV10": 0.0, "HSE06+rVV10": 0.0, "rev-vdW-DF2": 0.0, "RPBE": 0.0}, "highest_filled_and_lowest_empty_level_from_the_upper_vacuum_eV": {"r²SCAN+rVV10": [-5.56, -5.1], "HSE06+rVV10": [-5.7, -4.96]}, "energy_of_bending_the_sheet_alone_eV": 3.6}, "lower_minimum_with_an_atom_of_the_sheet_out_of_its_place": {"under_the_deepest_that_counts_eV": 2.1, "height_A": 0.26, "from_the_axis_A": 3.05, "nearest_neighbours_A": {"S": [2.41, 2.51, 2.55, 2.56, 2.58, 2.79]}, "sheet_bonds_opened": ["S–Sn from 2.55 to 3.95 Å", "S–Sn from 2.59 to 5.75 Å", "S–Sn from 2.63 to 4.08 Å", "S–Sn from 2.54 to 4.41 Å", "S–Sn from 2.55 to 4.98 Å", "S–Sn from 2.44 to 5.07 Å", "S–Sn from 2.44 to 4.98 Å", "S–Sn from 2.51 to 5.25 Å"], "sheet_bonds_made": ["S–Sn from 5.18 to 2.58 Å", "S–Sn from 4.26 to 2.59 Å", "S–Sn from 4.48 to 2.58 Å"]}, "path": {"about": "From above to below, in r²SCAN+rVV10, without the finer mesh. Energies count from the landing from above, and the images' include the smearing's entropy.", "steps": [{"minimum_eV": 0.0, "height_A": 1.43, "nearest_neighbours_A": {"S": [2.37, 2.37], "Sn": [2.8, 2.89, 2.89]}}, {"hop": "climbed", "top_eV": 0.61, "images_height_A": [1.43, 1.47, 1.3, 1.32, 1.12, 1.34, 1.76], "images_eV": [0.0, 0.12, 0.61, 0.5, 0.61, 0.21, 0.09], "images_cell_moment_muB": [0, 0, 0, 0, 0, 0, 0], "its_dips_relaxed": [{"minimum_eV": 0.49, "height_A": 1.32, "nearest_neighbours_A": {"S": [2.36, 2.36, 2.68], "Sn": [2.82, 3.07, 3.07]}}]}, {"minimum_eV": 0.09, "height_A": 1.76, "nearest_neighbours_A": {"S": [2.23, 2.47, 2.66], "Sn": [2.94, 2.97, 3.14]}}, {"hop": "climbed", "top_eV": 0.96, "images_height_A": [1.76, 1.29, 1.27, 1.14, 0.8, 1.29], "images_eV": [0.09, 0.24, 0.62, 0.96, 0.91, 0.36], "images_cell_moment_muB": [0, 0, 0, 0, 0, 0]}, {"minimum_eV": 0.36, "height_A": 1.29, "nearest_neighbours_A": {"S": [2.35, 2.42, 2.46, 2.52], "Sn": [3.11, 3.17]}}, {"hop": "climbed", "top_eV": 0.73, "images_height_A": [1.29, 1.44, 1.81, 2.07, 1.96, 1.5, 0.72, 0.31, 0.15], "images_eV": [0.36, 0.64, 0.73, 0.46, -0.14, -0.9, -1.09, -1.68, -2.03], "images_cell_moment_muB": [0, 0, 0, 0, 0, 0, 0, 0, 0]}, {"minimum_eV": -2.03, "height_A": 0.15, "nearest_neighbours_A": {"S": [2.43, 2.48, 2.48, 2.58, 2.65, 2.75]}}, {"hop": "climbed", "top_eV": 0.57, "images_height_A": [0.15, 0.28, 0.3, 0.44, 0.92, 1.29, 1.89, 1.33, 1.27], "images_eV": [-2.03, -1.37, -1.76, -1.75, -0.72, 0.07, 0.57, 0.27, -0.82], "images_cell_moment_muB": [0, 0, 0, 0, 0, 0, 0, 0, 0], "its_dips_relaxed": [{"minimum_eV": -2.1, "height_A": 0.26, "nearest_neighbours_A": {"S": [2.41, 2.51, 2.55, 2.56, 2.58, 2.79]}}]}, {"minimum_eV": -0.82, "height_A": 1.27, "nearest_neighbours_A": {"S": [2.35, 2.37, 2.54, 2.69], "Sn": [2.9, 3.16, 3.3]}}, {"hop": "climbed", "top_eV": 0.53, "images_height_A": [1.27, 1.12, 0.03, -0.51, -0.64, -0.09, -0.15, 0.04], "images_eV": [-0.82, -0.34, -0.06, 0.22, 0.53, -0.26, -0.58, -0.86], "images_cell_moment_muB": [0, 0, 0, 0, 0, 0, 0, 0]}, {"minimum_eV": -0.86, "height_A": 0.04, "nearest_neighbours_A": {"S": [2.36, 2.48, 2.52, 2.56], "Sn": [3.29, 3.32]}}, {"hop": "climbed", "top_eV": -0.17, "images_height_A": [0.04, 0.07, -0.13, -0.14, -0.18, -0.33, -0.37, -0.24, -0.1], "images_eV": [-0.86, -0.69, -0.62, -0.37, -0.25, -0.17, -0.42, -0.74, -0.9], "images_cell_moment_muB": [0, 0, 0, 0, 0, 0, 0, 0, 0]}, {"minimum_eV": -0.9, "height_A": -0.1, "nearest_neighbours_A": {"S": [2.38, 2.38, 2.5, 2.53]}}, {"hop": "climbed", "top_eV": 1.59, "images_height_A": [-0.1, -0.19, -0.33, -0.48, -0.94, -1.1, -1.22, -1.42, -1.43], "images_eV": [-0.9, -0.76, -0.42, 0.8, 1.35, 1.59, 1.48, 0.4, 0.0], "images_cell_moment_muB": [0, 0, 0, 0, 0, 0, 0, 0, 0]}, {"minimum_eV": 0.0, "height_A": -1.43, "nearest_neighbours_A": {"S": [2.37, 2.37], "Sn": [2.8, 2.89, 2.89]}}], "crosses_this_far_from_the_axis_A": 1.4}, "structures": {"about": "Cartesian positions in Å, from r²SCAN+rVV10, of the guest and of 24 of the sheet's atoms about its way.", "cell": [[14.62, 0.0, 0.0], [-7.31, 12.662, 0.0], [0.0, 0.0, 17.0]], "empty": ["Sn -0.93 1.43 -0.62", "S -0.83 3.43 1.08", "S -2.94 2.68 -1.66", "Sn 2.73 -4.71 0.12", "Sn 0.93 -1.43 0.62", "S 2.94 -2.68 1.66", "S 0.83 -3.43 -1.08", "Sn 2.96 1.70 -0.58", "S 4.48 0.63 1.28", "S 2.75 -0.53 -1.54", "Sn 0.91 4.70 -0.26", "S 2.71 3.53 1.17", "S 1.10 2.77 -1.89", "Sn 4.54 -1.55 -0.04", "S 4.50 -3.69 -1.45", "S 4.83 2.78 -1.72", "Sn -4.54 1.55 0.04", "S -2.75 0.53 1.54", "S -4.48 -0.63 -1.28", "Sn -0.91 -4.70 0.26", "S 0.95 -5.84 1.61", "Sn -2.96 -1.70 0.58", "S -1.10 -2.77 1.89", "S -2.71 -3.53 -1.17"], "landing_from_above": ["Hf -0.85 -0.49 1.38", "Sn -0.84 1.77 -0.42", "S -0.87 3.63 1.33", "S -2.88 2.67 -1.50", "Sn 2.77 -4.77 0.00", "Sn 1.11 -1.61 -0.42", "S 2.71 -2.57 1.33", "S 0.87 -3.83 -1.50", "Sn 2.57 1.49 0.24", "S 4.65 0.40 1.54", "S 2.92 -0.57 -1.70", "Sn 0.95 4.77 -0.08", "S 2.67 3.83 1.54", "S 0.96 2.82 -1.70", "Sn 4.61 -1.57 -0.08", "S 4.58 -3.72 -1.51", "S 4.44 2.56 -1.27", "Sn -4.58 1.60 0.13", "S -2.88 0.60 1.90", "S -4.60 -0.43 -1.48", "Sn -0.90 -4.77 0.13", "S 0.97 -5.79 1.52", "Sn -2.84 -1.64 -0.22", "S -0.93 -2.80 1.90", "S -2.67 -3.77 -1.48"], "top_of_the_path": ["Hf 1.06 -0.53 -1.18", "Sn -1.09 1.45 -0.28", "S -0.89 3.47 1.19", "S -2.91 2.58 -1.57", "Sn 2.73 -4.59 -0.11", "Sn 1.04 -0.99 1.77", "S 2.98 -2.73 1.61", "S 0.81 -3.14 -1.39", "Sn 2.81 1.52 0.00", "S 4.66 0.46 1.46", "S 3.24 -0.69 -1.99", "Sn 0.90 4.55 -0.32", "S 2.69 3.67 1.32", "S 0.89 2.36 -1.91", "Sn 4.65 -1.61 -0.02", "S 4.65 -3.69 -1.55", "S 4.58 2.59 -1.48", "Sn -4.62 1.59 0.09", "S -2.85 0.57 1.67", "S -4.45 -0.59 -1.24", "Sn -0.90 -4.55 -0.01", "S 0.93 -5.68 1.34", "Sn -2.97 -1.66 0.58", "S -1.05 -2.68 1.78", "S -2.79 -3.46 -1.28"]}, "run_times": ["relaxation with r²SCAN+rVV10 in our DFT code (3 atoms): 7 s on 8 vCPUs (AMD EPYC).", "starting structures, relaxed by the learned potential PET-MAD-S 1.6 (46 atoms): 40 s on 4 vCPUs (AMD EPYC).", "r²SCAN+rVV10 relaxations in our DFT code, with searches for lower electronic states, 33 runs (46 to 47 atoms): 23 to 643 s each on 16 vCPUs (AMD EPYC, Intel Xeon).", "a search for resting places and paths, by the learned potential PET-MAD-S 1.6 (47 atoms): 1,154 s on 8 vCPUs (AMD EPYC).", "r²SCAN+rVV10 climbing elastic band in our DFT code, with a search for lower electronic states at its top, 7 runs (47 atoms): 225 to 650 s each on 16 vCPUs (AMD EPYC, Intel Xeon).", "single points in our DFT code, with searches for lower electronic states, by r²SCAN+rVV10, rev-vdW-DF2, RPBE, 4 runs (1 to 47 atoms): 61 to 233 s each on 16 vCPUs (AMD EPYC).", "HSE06+rVV10 single point in our DFT code, started from r²SCAN+rVV10's, with searches for lower electronic states, 2 runs (47 atoms): 19 to 22 s each on one H100.", "single points in our DFT code, with searches for lower electronic states, by r²SCAN+rVV10 (46 atoms): 175 s on 16 vCPUs (Intel Xeon).", "HSE06+rVV10 single point in our DFT code, started from r²SCAN+rVV10's, with searches for lower electronic states, 2 runs (1 to 46 atoms): 17 to 21 s each on one H200.", "r²SCAN+rVV10 relaxation of the solid metal in our DFT code (2 atoms): 21 s on 8 vCPUs (AMD EPYC)."]}